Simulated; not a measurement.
{"material": "amorphous SiO₂/largely crystalline HfO₂ with an oxide layer of 75% Mo and 25% Pb", "family": "dipole layers between amorphous silica and largely crystalline hafnia", "design": {"dopant": "Mo", "codopant": "Pb", "share": 25}, "added_cations_1e14_per_cm2": {"Mo": 5.44, "Pb": 1.81}, "method": "Learned potentials made this structure. NEP89 quenched the two films, and PET-MAD relaxed them, and then, with every mass set to 25 u, melted the middle of the stack at 5000 K, held it at 3200 K for 4.5 ps, cooled it to 1400 K in 9 ps and then to 100 K, and relaxed it. r²SCAN at 500 eV (PAW, Γ point, dipole correction) then relaxed it for up to 12 steps, towards 0.12 eV/Å. Atoms tagged 0 stayed where the potentials put them, and those tagged 2 moved as one body. The undoped stacks' and crystalline oxides' values were calculated beforehand in the DFT code, with the same PAW files. A threshold shift is the vacuum step of a blank, which is the same stack with a layer of HfO₂, less this stack's.", "check_against_measurements": "This method missed its check: for six elements, differences between mean shifts were 0.32 V off, where 0.25 was allowed and predicting no change gives 0.44. That supports a large change's direction, and not its size. The other quantities are unchecked. No measured shift was compared for Mo. No measured shift was compared for Pb.", "limits": "There is no silicon channel, gate metal or fixed charge, and the layer was put at the interface by hand. The potentials have no explicit long-range electrostatics. PET-MAD's energies favour large dipoles more than r²SCAN's do, so it probably exaggerates differences between layers. The slab's free faces can set its gap. The melt's height is fixed by an assumed volume for each oxide, which the added thickness mostly repeats.", "note": "This is one small glass. Its step scatters from glass to glass by 0.6 to 1.2 V, depending on the layer, so only the mean of many is a prediction. A state's shares are as the DFT code divides it among the atoms, and another division would give other shares.", "zero_of_the_shifts": "The blank only adds HfO₂ to HfO₂, which should shift nothing, yet its vacuum step lies 0.26 ± 0.05 V from that of the stack with no layer, for an unknown cause. So the zero of these shifts is unsure by about that much, and those from the blank were mostly more negative than the measured ones.", "threshold_shift_of_all_cells_V": {"mean": -0.467, "standard_error": 0.072, "cells": 124, "mean_from_the_stack_with_no_layer": -0.209}, "r2SCAN": {"vacuum_step_hafnia_less_silica_eV": -0.888, "slab_gap_eV": 2.446, "highest_filled_state_shares": {"Si": 0.0, "O": 0.95, "Hf": 0.04, "Mo": 0.01, "Pb": 0.0}, "lowest_empty_state_shares": {"Si": 0.0, "O": 0.36, "Hf": 0.05, "Mo": 0.59, "Pb": 0.0}, "threshold_shift_V": -0.64, "largest_force_left_eV_per_angstrom": 0.077, "dopants": {"Mo": {"effective_coordination_number": 4.38, "oxygen_bond_angstrom": 1.819, "share_of_its_oxygens_on_Si": 0.04, "share_of_its_oxygens_on_Hf": 0.48}, "Pb": {"effective_coordination_number": 3.32, "oxygen_bond_angstrom": 2.407, "share_of_its_oxygens_on_Si": 0.33, "share_of_its_oxygens_on_Hf": 0.0}}, "Si_O_Si_bridges": 47, "oxygens_on_one_Si": 2, "O_O_bonds": 0}, "structure_from_the_learned_potentials": {"cell_angstrom": [10.5, 10.5, 31.0], "elements": "Si O O O O O O O O O Si O Si O O Si Si Si O O O O Si O O O O O Si O O Si O O O Si Si O O O O O O O O Si O Si O O Si Si Si O Si Si Si Si O O Si O O Si O O O Si O O Si O O O Hf Hf Hf O O Hf Hf O O O O Hf O O O Hf O O Hf O O O Hf O O Hf Hf Hf O Hf O O O O Hf O Hf O O O Hf Hf O O O O Hf O Hf O Hf O O O O Hf O O O O O O O Hf O O O O Hf Hf O O Mo Mo Pb Mo O O O O O Mo O O Pb O O O O O O Mo O O O Mo O O", "tags": "1011111110001011000010010010010011111100010010001011111110001100110001112112111111112222111212121212212112212222211121222121221212221121112112221111111111111111111111111111", "positions_angstrom": [[7.962, 4.333, 13.246], [1.604, 3.578, 8.89], [8.766, 1.534, 10.216], [2.977, 3.491, 10.977], [8.202, 5.4, 12.045], [8.133, 9.576, 9.965], [7.492, 0.307, 12.182], [5.51, 4.768, 10.896], [5.636, 9.452, 10.854], [5.848, 6.997, 9.253], [1.526, 3.075, 7.357], [8.261, 9.441, 5.626], [8.598, 1.47, 11.864], [1.726, 1.472, 7.292], [10.028, 7.204, 12.098], [0.966, 6.872, 11.393], [8.939, 3.014, 6.272], [4.393, 4.19, 7.299], [9.164, 0.213, 7.749], [5.529, 4.785, 6.241], [4.27, 1.184, 10.504], [5.599, 0.946, 6.455], [9.341, 0.075, 6.132], [7.601, 1.924, 16.7], [7.541, 5.536, 7.811], [2.897, 3.779, 6.694], [3.765, 4.171, 19.814], [0.413, 10.182, 5.87], [8.28, 0.438, 9.07], [2.055, 7.144, 12.554], [4.138, 5.215, 8.532], [7.196, 8.347, 6.258], [1.017, 5.343, 10.844], [7.616, 8.107, 12.078], [0.826, 0.119, 10.382], [0.827, 1.226, 11.577], [1.581, 9.331, 9.73], [6.329, 4.544, 13.467], [1.435, 9.415, 8.11], [3.192, 10.084, 6.222], [8.231, 4.339, 5.569], [10.022, 0.907, 12.49], [5.116, 2.912, 7.995], [6.744, 0.899, 8.785], [8.47, 6.791, 9.929], [7.1, 5.345, 6.251], [7.702, 2.66, 7.296], [7.386, 6.855, 8.754], [3.062, 9.356, 10.373], [7.171, 6.848, 5.571], [1.492, 3.859, 10.451], [4.825, 5.865, 9.867], [3.567, 2.112, 11.61], [8.188, 2.85, 12.59], [4.425, 10.144, 10.051], [8.546, 6.86, 11.532], [7.183, 9.487, 11.29], [1.708, 10.411, 6.853], [7.702, 8.119, 7.788], [9.097, 1.572, 5.481], [5.092, 4.285, 12.429], [3.869, 5.2, 12.963], [4.488, 10.1, 8.451], [6.295, 1.896, 7.593], [0.993, 7.89, 10.138], [2.313, 1.283, 12.261], [5.653, 8.899, 6.276], [4.717, 10.113, 6.842], [10.487, 3.394, 6.783], [4.731, 2.702, 12.566], [3.641, 6.757, 12.457], [3.81, 6.686, 10.809], [4.631, 5.952, 25.519], [3.536, 2.385, 21.67], [7.482, 3.293, 18.253], [6.07, 9.455, 23.992], [10.225, 2.498, 20.1], [8.965, 4.206, 19.622], [5.929, 0.669, 20.067], [7.597, 0.857, 21.274], [4.996, 5.915, 20.191], [6.295, 2.502, 21.852], [3.601, 9.561, 21.417], [8.879, 5.878, 21.551], [2.19, 5.954, 25.468], [0.82, 2.454, 23.987], [9.882, 9.453, 25.519], [4.955, 0.704, 23.701], [6.347, 5.943, 21.849], [4.929, 2.464, 20.234], [1.113, 9.353, 21.863], [10.204, 7.704, 23.704], [5.131, 9.227, 20.123], [4.956, 7.703, 23.706], [7.479, 10.068, 15.033], [10.206, 4.204, 23.703], [2.446, 7.679, 21.397], [2.19, 2.454, 25.46], [10.005, 9.588, 18.318], [8.736, 4.202, 25.096], [6.073, 2.453, 23.997], [7.756, 4.191, 21.456], [9.882, 5.953, 25.519], [7.7, 7.684, 21.402], [3.844, 7.565, 19.913], [4.956, 4.202, 23.705], [2.231, 0.701, 23.505], [8.896, 2.494, 21.738], [0.821, 5.954, 23.993], [2.19, 9.457, 25.466], [3.484, 4.201, 25.093], [7.441, 2.456, 25.475], [7.484, 4.199, 23.512], [4.881, 5.628, 18.03], [2.39, 4.195, 21.381], [10.228, 5.908, 19.981], [7.483, 0.709, 23.512], [1.052, 2.459, 21.802], [7.482, 7.703, 23.511], [4.631, 9.453, 25.516], [3.484, 0.702, 25.091], [3.319, 1.092, 19.491], [6.07, 5.952, 23.995], [6.365, 7.591, 19.911], [3.485, 7.702, 25.094], [7.44, 9.457, 25.466], [9.163, 7.703, 20.003], [2.234, 4.205, 23.507], [0.965, 4.211, 19.912], [8.735, 7.703, 25.095], [9.884, 2.452, 25.516], [10.204, 0.703, 23.701], [4.923, 0.587, 16.267], [9.807, 6.245, 17.91], [4.631, 2.451, 25.519], [3.595, 5.874, 21.694], [8.317, 1.731, 19.468], [2.288, 0.678, 21.375], [7.441, 5.954, 25.468], [8.001, 7.186, 15.66], [1.065, 6.018, 21.743], [2.233, 7.703, 23.51], [0.82, 9.454, 23.991], [8.736, 0.703, 25.096], [6.394, 4.15, 19.927], [4.722, 4.237, 15.735], [10.349, 9.255, 19.92], [1.137, 3.044, 16.758], [5.646, 6.569, 15.099], [6.768, 0.357, 16.423], [2.125, 10.283, 17.039], [0.512, 2.751, 11.09], [7.064, 9.84, 17.748], [0.603, 0.558, 20.14], [1.086, 7.81, 19.789], [3.514, 0.502, 17.629], [4.643, 7.614, 13.342], [2.382, 4.609, 17.13], [9.412, 8.629, 14.57], [10.382, 4.221, 16.409], [4.436, 9.581, 18.26], [8.712, 4.74, 14.564], [8.885, 9.765, 21.095], [1.154, 2.111, 15.35], [7.755, 4.793, 17.076], [4.146, 4.149, 17.338], [6.44, 9.387, 21.839], [0.333, 2.174, 18.097], [3.078, 2.35, 17.242], [9.216, 5.867, 16.24], [5.401, 2.82, 18.116], [0.015, 6.698, 15.356]]}, "structure_after_r2SCAN": {"cell_angstrom": [10.5, 10.5, 31.0], "elements": "Si O O O O O O O O O Si O Si O O Si Si Si O O O O Si O O O O O Si O O Si O O O Si Si O O O O O O O O Si O Si O O Si Si Si O Si Si Si Si O O Si O O Si O O O Si O O Si O O O Hf Hf Hf O O Hf Hf O O O O Hf O O O Hf O O Hf O O O Hf O O Hf Hf Hf O Hf O O O O Hf O Hf O O O Hf Hf O O O O Hf O Hf O Hf O O O O Hf O O O O O O O Hf O O O O Hf Hf O O Mo Mo Pb Mo O O O O O Mo O O Pb O O O O O O Mo O O O Mo O O", "tags": "1011111110001011000010010010010011111100010010001011111110001100110001112112111111112222111212121212212112212222211121222121221212221121112112221111111111111111111111111111", "positions_angstrom": [[7.852, 4.273, 13.103], [1.604, 3.578, 8.89], [8.782, 1.527, 10.183], [2.952, 3.467, 10.97], [8.104, 5.384, 11.959], [8.118, 9.57, 9.952], [7.456, 0.279, 12.149], [5.456, 4.742, 10.877], [5.606, 9.419, 10.839], [5.848, 6.997, 9.253], [1.526, 3.075, 7.357], [8.261, 9.441, 5.626], [8.552, 1.434, 11.813], [1.726, 1.472, 7.292], [9.992, 7.128, 12.124], [0.933, 6.881, 11.398], [8.939, 3.014, 6.272], [4.393, 4.19, 7.299], [9.164, 0.213, 7.749], [5.529, 4.785, 6.241], [4.234, 1.158, 10.511], [5.599, 0.946, 6.455], [9.341, 0.075, 6.132], [7.209, 1.51, 16.4], [7.541, 5.536, 7.811], [2.897, 3.779, 6.694], [3.355, 3.696, 19.525], [0.413, 10.182, 5.87], [8.28, 0.438, 9.07], [2.038, 7.171, 12.534], [4.138, 5.215, 8.532], [7.196, 8.347, 6.258], [1.033, 5.368, 10.812], [7.588, 8.077, 12.038], [0.812, 0.159, 10.352], [0.784, 1.247, 11.567], [1.546, 9.345, 9.732], [6.254, 4.526, 13.425], [1.435, 9.415, 8.11], [3.192, 10.084, 6.222], [8.231, 4.339, 5.569], [9.972, 0.914, 12.46], [5.116, 2.912, 7.995], [6.744, 0.899, 8.785], [8.495, 6.795, 9.902], [7.1, 5.345, 6.251], [7.702, 2.66, 7.296], [7.386, 6.855, 8.754], [3.03, 9.337, 10.363], [7.171, 6.848, 5.571], [1.477, 3.868, 10.448], [4.814, 5.87, 9.862], [3.522, 2.084, 11.61], [8.045, 2.817, 12.432], [4.396, 10.121, 10.048], [8.522, 6.84, 11.508], [7.154, 9.457, 11.265], [1.708, 10.411, 6.853], [7.702, 8.119, 7.788], [9.097, 1.572, 5.481], [5.008, 4.265, 12.4], [3.795, 5.194, 12.926], [4.488, 10.1, 8.451], [6.295, 1.896, 7.593], [0.915, 7.933, 10.17], [2.26, 1.28, 12.266], [5.653, 8.899, 6.276], [4.717, 10.113, 6.842], [10.487, 3.394, 6.783], [4.675, 2.682, 12.568], [3.62, 6.77, 12.444], [3.81, 6.707, 10.8], [4.19, 5.473, 25.222], [3.118, 1.907, 21.374], [7.102, 2.902, 17.945], [5.629, 8.976, 23.696], [9.809, 2.025, 19.806], [8.56, 3.739, 19.36], [5.493, 0.196, 19.77], [7.171, 0.391, 20.968], [4.574, 5.442, 19.893], [5.861, 2.042, 21.548], [3.168, 9.094, 21.116], [8.434, 5.387, 21.315], [1.749, 5.475, 25.171], [0.379, 1.975, 23.69], [9.441, 8.975, 25.222], [4.514, 0.226, 23.404], [5.908, 5.472, 21.549], [4.515, 1.994, 19.931], [0.671, 8.882, 21.555], [9.763, 7.225, 23.408], [4.702, 8.757, 19.824], [4.516, 7.224, 23.409], [7.019, 9.64, 14.764], [9.765, 3.726, 23.406], [2.029, 7.212, 21.104], [1.749, 1.975, 25.164], [9.583, 9.062, 18.04], [8.295, 3.724, 24.799], [5.632, 1.975, 23.701], [7.324, 3.702, 21.168], [9.441, 5.474, 25.222], [7.248, 7.199, 21.121], [3.428, 7.096, 19.624], [4.515, 3.724, 23.408], [1.79, 0.223, 23.209], [8.473, 2.006, 21.449], [0.38, 5.476, 23.696], [1.749, 8.979, 25.169], [3.042, 3.722, 24.797], [7.0, 1.978, 25.178], [7.043, 3.72, 23.215], [4.526, 5.171, 17.748], [1.981, 3.712, 21.088], [9.81, 5.432, 19.787], [7.042, 0.23, 23.215], [0.626, 1.979, 21.503], [7.042, 7.225, 23.214], [4.19, 8.974, 25.22], [3.043, 0.223, 24.794], [2.884, 0.628, 19.188], [5.629, 5.474, 23.698], [5.948, 7.126, 19.601], [3.044, 7.223, 24.798], [6.999, 8.978, 25.169], [8.769, 7.239, 19.816], [1.792, 3.726, 23.21], [0.556, 3.735, 19.633], [8.294, 7.224, 24.798], [9.443, 1.973, 25.219], [9.763, 0.224, 23.404], [4.473, 0.163, 15.971], [9.425, 5.855, 17.788], [4.19, 1.972, 25.223], [3.164, 5.401, 21.394], [7.884, 1.289, 19.169], [1.868, 0.215, 21.081], [7.0, 5.476, 25.171], [7.741, 6.878, 15.484], [0.642, 5.547, 21.474], [1.792, 7.224, 23.214], [0.38, 8.975, 23.694], [8.295, 0.224, 24.799], [5.982, 3.692, 19.623], [4.423, 3.776, 15.446], [9.944, 8.788, 19.66], [0.78, 2.639, 16.53], [5.447, 6.383, 15.143], [6.32, -0.027, 16.129], [1.688, 9.861, 16.69], [0.481, 2.778, 11.09], [6.587, 9.449, 17.457], [0.196, 0.082, 19.831], [0.683, 7.352, 19.509], [3.076, 0.047, 17.325], [4.628, 7.58, 13.358], [2.051, 4.178, 16.787], [9.174, 8.48, 14.729], [10.07, 3.894, 16.297], [3.956, 9.108, 17.958], [8.703, 4.54, 14.385], [8.473, 9.337, 20.801], [0.733, 1.802, 15.065], [7.433, 4.409, 16.791], [3.803, 3.692, 17.02], [6.003, 8.906, 21.535], [-0.076, 1.713, 17.803], [2.679, 1.914, 16.966], [8.98, 5.547, 16.078], [5.019, 2.358, 17.812], [-0.21, 6.51, 15.382]]}, "run_times": ["melt and quench of 2 cells with the learned potential PET-MAD, 64 runs (172 atoms): 2,298 to 9,386 s each on 4 vCPUs (AMD EPYC, Intel Xeon).", "r²SCAN relaxation, 128 runs (172 atoms): 112 to 1,208 s each on 16 vCPUs (AMD EPYC, Intel Xeon).", "HSE06 single point, 4 runs (172 atoms): 526 to 946 s each on 16 vCPUs (AMD EPYC, Intel Xeon)."]}